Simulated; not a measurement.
{"material": "Li on Cd₂SeTe(110)", "family": "semiconductors under one contact", "design": {"semiconductor": "Cd2SeTe", "face": "(110)", "contact": "Li"}, "name": "Li on Cd₂SeTe(110)", "semiconductor": "Cd2SeTe", "semiconductor_face": "(110)", "contact": "Li", "contact_structure": "bcc", "contact_space_group": "Im-3m", "spin": "none, so any magnetic order is left out", "terminating_element": null, "segregated_element": null, "method": "Periodic cells of alternating semiconductor and contact, each with two interfaces and its own orientation of the contact, which takes the strain. The learned potential PET-MAD chose each cell's endings and arrangement. Our DFT code then relaxed all but the semiconductor's middle in r²SCAN (PAW, 480 eV). A barrier joins r²SCAN's Fermi level to the bulk's HSE06 band edges through the electrostatic potential in that middle, with spin–orbit coupling in the valence edge. It and the interface energy are means of the cell's two interfaces. The interface energy is against the bulk semiconductor and the strained contact, whose strain energy is the learned potential's, at the chemical potentials given, which are in the middle of any range that is left free, and against the pure element for any added atoms. That with no reservoir has each cell at the potentials that favour it least, of those that the two crystals allow with the difference between the two mixed elements held as given. A relaxation has settled once its forces are under 0.12 eV/Å and the next step promises under 0.03 eV, or once they are under 0.35 eV/Å and two steps have gained under 0.03 eV.", "check_against_measurements": {"summary": "The calculated electron barriers were compared with 84 published values, for cleanly laid metals and a few silicides on 16 semiconductors, and their difference between two semiconductors under one contact was 0.42 eV off (root mean square), or 0.38 eV without two partly finished cases. Diamond, SiC, GaN and ZnO were then set aside, as their barriers had been 0.6 to 1.2 eV off in separate checks of changing the contact, and on the other eleven it was 0.30 eV off, against 0.58 eV for predicting none, with barriers that were 0.16 eV too low on average, and nearly 0.4 eV on ZnS, ZnTe and CdTe. The difference between two contacts on one III–V crystal was worse than predicting none, and so was that between two nitrides or other such compounds on Si or Ge. On Ge, counting a later comparison, six of the seven contacts that were calculated under 0.35 eV measure 0.49 to 0.60. The ordered alloys, InAs, GaSb, AlSb, AlP, BP, BAs, BeTe, CdSe, the polar faces of CdS, compound contacts on any of these but Si and Ge, hole barriers, interface energies and the effect of changing the face are unchecked.", "properties": {"electron barrier": {"bar": "missed, with an error in a change of 0.42 eV, against a bar of 0.40 and 1.50 for predicting no change, once two partly finished cases are counted", "least_change_taken_as_resolved": "0.45 eV"}}, "failed": {"a barrier's change between two contacts on one III–V crystal": "an error in a change of 0.22 eV, against a bar of 0.40 and 0.17 for predicting no change", "a barrier's change between two nitrides or other such compounds on Si or Ge": "an error in a change of 0.36 eV, against a bar of 0.40 and 0.26 for predicting no change"}}, "notes": ["every interface is clean and at 0 K; the search lets the outer 3 to 4 Å of each crystal mix, which for a reactive metal can take up most or all of the contact, as that may be only 11 Å thick", "the search is short and can miss the lowest arrangement, and the barriers have no image lowering or band bending", "the k-mesh is shifted to leave out the zone's centre, so states at a band's very edge aren't sampled; a negative barrier means that the Fermi level lies in the band, and its size is rough", "VASP supplied the band edges' small steps from the k-mesh to the true extrema, and the spin–orbit shift", "the two mixed elements' chemical potentials differ as the energies of formation of CdSe and CdTe do, or as nearly as the contact allows", "Cd₂SeTe is an ordered crystal, which stands for the alloy with equal parts", "a parent compound's calculated gap is 0.2 to 0.4 eV too narrow, so this crystal's is probably narrower than the real alloy's"], "caution": "Some of these results are doubtful; see the notes after them.", "electron_barrier_eV": -0.47, "hole_barrier_eV": 1.56, "hse06_band_gap_eV": 1.1, "interface_energy_J_per_m2": -3.94, "interface_energy_with_no_reservoir_J_per_m2": -3.48, "values_are": "means over the cells", "cells_without_a_result": 0, "barrier_standard_error_eV": 0.27, "barrier_standard_error_is": "from the difference between a cell's two interfaces", "chemical_potentials_against_the_elements_eV": {"Cd": -0.55, "Se": -0.95, "Te": -0.55, "Li": 0.0}, "cells": [{"contact_face": "(110)", "contact_strains_percent": [5.7, 5.0], "area_angstrom2": 56.9, "formula": "Cd23Li37Se14Te15", "electron_barrier_eV": -0.47, "hole_barrier_eV": 1.56, "interface_energy_J_per_m2": -3.94, "rough_electron_barriers_at_the_semiconductors_upper_and_lower_faces_from_the_field_in_its_middle_eV": [-0.19, -0.74], "depth_of_the_deepest_atom_whose_bonding_differs_from_the_bulks_angstrom": 4.6, "k_mesh": [4, 4, 1], "largest_force_eV_per_angstrom": 0.072, "relaxation_settled": true, "thickest_mixed_layer_angstrom": 8.4, "contact_atoms": 37, "contact_atoms_over_3.6_angstrom_from_the_semiconductors": 0, "structure_from_the_learned_potential": {"lattice_angstrom": [[0.0, 6.324, 0.0], [-9.002, 0.0, 0.0], [5.532, -3.123, 39.923]], "species": ["Te", "Li", "Li", "Te", "Li", "Li", "Li", "Li", "Se", "Li", "Te", "Cd", "Se", "Li", "Li", "Li", "Li", "Cd", "Li", "Te", "Cd", "Te", "Cd", "Li", "Se", "Cd", "Se", "Cd", "Cd", "Te", "Cd", "Te", "Se", "Cd", "Se", "Cd", "Cd", "Te", "Cd", "Te", "Se", "Cd", "Se", "Cd", "Cd", "Te", "Cd", "Te", "Se", "Cd", "Se", "Cd", "Te", "Cd", "Te", "Cd", "Li", "Cd", "Li", "Cd", "Li", "Li", "Li", "Se", "Se", "Li", "Li", "Se", "Se", "Li", "Li", "Li", "Li", "Li", "Te", "Te", "Cd", "Li", "Li", "Li", "Li", "Li", "Li", "Li", "Li", "Li", "Li", "Li", "Li"], "cartesian_positions_angstrom": [[-7.084, 3.677, -16.787], [-4.531, 4.547, -15.638], [-9.663, 4.522, -15.459], [-2.495, 3.362, -17.106], [-4.881, 2.198, -17.837], [-7.084, 2.041, -14.547], [-2.545, 1.544, -14.972], [-7.124, 5.331, -14.439], [-9.228, 0.504, -14.534], [-9.49, 2.27, -12.776], [-4.826, 0.446, -13.901], [-2.682, 3.946, -13.316], [-7.43, 3.631, -12.568], [-6.203, 1.684, -11.693], [-9.18, 5.412, -12.308], [-5.255, 4.813, -11.899], [-3.184, 0.754, -11.588], [-2.341, 4.65, -10.628], [-8.489, 3.332, -10.14], [-2.038, 2.044, -9.356], [-4.518, 5.877, -9.239], [-6.71, 1.473, -9.03], [-0.132, 5.975, -9.382], [-4.482, 3.06, -8.803], [-4.505, 4.689, -6.766], [-6.855, 3.283, -6.691], [0.017, 4.851, -6.811], [-2.134, 3.31, -6.68], [-4.501, 6.213, -4.5], [-6.751, 1.58, -4.5], [0.0, 6.213, -4.5], [-2.25, 1.58, -4.5], [-4.501, 4.744, -2.25], [-6.751, 3.273, -2.25], [0.0, 4.744, -2.25], [-2.25, 3.273, -2.25], [-4.501, 6.213, 0.0], [-6.751, 1.58, 0.0], [0.0, 6.213, 0.0], [-2.25, 1.58, 0.0], [-4.501, 4.744, 2.25], [-6.751, 3.273, 2.25], [0.0, 4.744, 2.25], [-2.25, 3.273, 2.25], [-4.501, 6.213, 4.5], [-6.751, 1.58, 4.5], [0.0, 6.213, 4.5], [-2.25, 1.58, 4.5], [-4.493, 4.787, 6.807], [-6.685, 3.264, 6.718], [0.036, 4.718, 6.721], [-2.257, 3.285, 6.73], [-2.278, 1.593, 9.066], [0.084, 5.978, 9.104], [-6.691, 1.667, 9.125], [-4.941, 5.62, 9.392], [-0.095, 2.68, 10.095], [-2.3, 4.82, 10.191], [-4.38, 2.714, 10.384], [-7.25, 4.558, 10.915], [-6.467, 1.36, 12.147], [-4.792, 4.956, 12.275], [-1.805, 0.956, 12.024], [-8.721, 2.487, 12.568], [-4.134, 2.567, 12.91], [-1.844, 3.77, 12.778], [-8.293, 4.287, 14.273], [-6.243, 5.874, 14.308], [-1.623, 5.666, 14.343], [-8.562, 0.86, 14.487], [-3.988, 4.58, 14.822], [-5.744, 1.979, 14.991], [-2.942, 1.346, 14.725], [-1.401, 4.508, 16.577], [-3.639, 2.77, 16.883], [-8.178, 2.689, 16.698], [-6.431, 5.732, 17.236], [-1.39, 1.637, 17.929], [-3.298, 3.66, 19.489], [-5.927, 2.985, 18.247], [-8.444, 4.127, 19.126], [-4.032, 0.491, 18.421], [-7.935, 0.932, 19.024], [-3.743, 1.216, 21.388], [-3.563, -1.606, 22.923], [-5.763, 5.322, 20.288], [-0.878, 2.477, 21.227], [-6.46, 2.518, 21.298], [-1.623, -0.443, 20.372]]}, "structure_relaxed_in_r2scan": {"lattice_angstrom": [[0.0, 6.324, 0.0], [-9.002, 0.0, 0.0], [5.523, -3.093, 39.953]], "species": ["Te", "Li", "Li", "Te", "Li", "Li", "Li", "Li", "Se", "Li", "Te", "Cd", "Se", "Li", "Li", "Li", "Li", "Cd", "Li", "Te", "Cd", "Te", "Cd", "Li", "Se", "Cd", "Se", "Cd", "Cd", "Te", "Cd", "Te", "Se", "Cd", "Se", "Cd", "Cd", "Te", "Cd", "Te", "Se", "Cd", "Se", "Cd", "Cd", "Te", "Cd", "Te", "Se", "Cd", "Se", "Cd", "Te", "Cd", "Te", "Cd", "Li", "Cd", "Li", "Cd", "Li", "Li", "Li", "Se", "Se", "Li", "Li", "Se", "Se", "Li", "Li", "Li", "Li", "Li", "Te", "Te", "Cd", "Li", "Li", "Li", "Li", "Li", "Li", "Li", "Li", "Li", "Li", "Li", "Li"], "cartesian_positions_angstrom": [[-7.086, 3.632, -16.772], [-4.53, 4.433, -15.697], [-9.734, 4.488, -15.523], [-2.508, 3.305, -17.241], [-4.905, 2.231, -17.993], [-7.103, 2.014, -14.54], [-2.545, 1.688, -14.94], [-7.168, 5.263, -14.446], [-9.247, 0.457, -14.569], [-9.526, 2.353, -12.95], [-4.824, 0.334, -13.898], [-2.735, 4.03, -13.348], [-7.454, 3.61, -12.516], [-6.174, 1.687, -11.688], [-9.219, 5.417, -12.335], [-5.261, 4.796, -11.85], [-3.176, 0.732, -11.691], [-2.35, 4.694, -10.685], [-8.487, 3.347, -10.144], [-2.044, 2.041, -9.429], [-4.48, 5.987, -9.212], [-6.68, 1.564, -8.976], [-0.086, 5.983, -9.342], [-4.465, 3.16, -8.822], [-4.457, 4.711, -6.726], [-6.82, 3.332, -6.682], [0.022, 4.857, -6.75], [-2.112, 3.303, -6.716], [-4.501, 6.213, -4.5], [-6.751, 1.58, -4.5], [0.0, 6.213, -4.5], [-2.25, 1.58, -4.5], [-4.501, 4.744, -2.25], [-6.751, 3.273, -2.25], [0.0, 4.744, -2.25], [-2.25, 3.273, -2.25], [-4.501, 6.213, 0.0], [-6.751, 1.58, 0.0], [0.0, 6.213, 0.0], [-2.25, 1.58, 0.0], [-4.501, 4.744, 2.25], [-6.751, 3.273, 2.25], [0.0, 4.744, 2.25], [-2.25, 3.273, 2.25], [-4.501, 6.213, 4.5], [-6.751, 1.58, 4.5], [0.0, 6.213, 4.5], [-2.25, 1.58, 4.5], [-4.496, 4.795, 6.78], [-6.688, 3.274, 6.736], [0.029, 4.718, 6.681], [-2.264, 3.285, 6.748], [-2.272, 1.616, 9.064], [0.106, 5.96, 9.098], [-6.693, 1.688, 9.118], [-4.953, 5.611, 9.402], [-0.08, 2.698, 10.097], [-2.304, 4.792, 10.139], [-4.398, 2.707, 10.378], [-7.243, 4.573, 10.954], [-6.48, 1.328, 12.204], [-4.77, 4.96, 12.285], [-1.76, 0.902, 12.057], [-8.721, 2.488, 12.567], [-4.137, 2.57, 12.878], [-1.846, 3.769, 12.781], [-8.297, 4.28, 14.298], [-6.236, 5.87, 14.332], [-1.635, 5.669, 14.343], [-8.571, 0.874, 14.528], [-3.981, 4.552, 14.822], [-5.75, 1.986, 15.048], [-2.942, 1.35, 14.702], [-1.39, 4.539, 16.639], [-3.621, 2.765, 16.843], [-8.157, 2.702, 16.685], [-6.453, 5.68, 17.318], [-1.384, 1.69, 17.988], [-3.325, 3.624, 19.478], [-5.902, 2.903, 18.261], [-8.458, 4.108, 19.12], [-3.962, 0.55, 18.453], [-7.983, 0.98, 19.049], [-3.744, 1.196, 21.332], [-3.559, -1.574, 22.86], [-5.769, 5.374, 20.187], [-0.965, 2.398, 21.16], [-6.42, 2.484, 21.208], [-1.641, -0.478, 20.288]]}}], "notes_on_the_results": {"notes": ["in cell 1 the two interfaces together are rich in the semiconductor's anions, as the search could choose among a face's endings and add atoms; a real contact with fewer to draw on could have another barrier", "in cell 1 none of the contact's atoms is clear of the semiconductor's, so the Fermi level is the reacted layer's, which needn't be a metal", "at electron barriers under 0.14 eV the Fermi level is inside r²SCAN's own conduction band, whose electrons may hold the barrier up", "in its cell the two crystals have mixed, so the interface isn't abrupt: the barrier there is that of the mixed layer found, and not of the contact's own crystal and face, and the interface energy includes the heat of that reaction, as far as this thin cell and short search let it go", "the search could add or remove atoms at the chemical potentials given, as if from a reservoir, and the interface energy includes what that gained; had the two crystals been their only source, with pure elements left over or the alloy's proportions shifted, the same cells would give −3.48 J/m², or less if those elements reacted in turn", "in cell 1 the thin contact has sheared, changed its structure or lost its order, as most atoms in its middle have left its crystal's sites, and the interface energy includes what that gained"]}, "run_times": ["structure search with the learned potential PET-MAD, 2 runs (89 to 128 atoms): 430 to 643 s each on 16 vCPUs (AMD EPYC, Intel Xeon).", "r²SCAN relaxation in our DFT code (89 atoms): 75 s on 16 vCPUs (AMD EPYC).", "r²SCAN single point in our DFT code (89 atoms): 396 s on 16 vCPUs (Intel Xeon)."]}